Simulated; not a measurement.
{"formula": "Np2Au3Al4Si2", "space_group": "Cmmm", "property": "Mössbauer parameters", "of": {"nucleus": "237Np"}, "method": {"name": "r²SCAN", "program": "dft", "known_error": "In our tests its isomer shifts missed 6 measured ones by 6 mm/s on average, of a range of 92."}, "notes": ["The parameters are for atoms at rest. They are calculated with harder PAW data than usual. Velocities are for the γ ray of 59.54 keV. The coupling is eQVzz, for the ground level's tabulated quadrupole moment Q of +3886 mb (Stone, IAEA, INDC(NDS)-0833, 2021).", "The isomer shift is against NpAl₂, from the density at the nucleus by a straight line that is fitted to the measured shifts of 6 sites. So few sites, of which only one is in a metal, make the known error itself unsure. The one of Np(VI) was missed by 16 mm/s when it was left out of the fit. We haven't compared this nucleus's calculated couplings with measured ones.", "Spin–orbit coupling is left out, which can move the gradients at and beside Np and Au. In our tests it moved some heavy elements' by next to nothing, and Bi's in Bi₂Se₃ by over half.", "The gradients are those of the magnetic state, whose order, uneven filling of the orbitals or slight distortion can give a site a gradient or an asymmetry that the structure's symmetry forbids.", "The remaining notes are on the crystal's structure and ground state.", "A partly filled 5f shell has several states in r²SCAN, and a calculation can end in one that is up to 0.1 eV per atom above the lowest, with another gap and another ranking of the magnetic orders. In our tests, r²SCAN's volumes for metals with moments on uranium, plutonium or americium ran from 6% too small to 15% too large.", "The ground state's moments on neptunium are the spins alone, without the orbital moments that spin–orbit coupling brings. The real moments on neptunium, and their order, may be quite different, and in many such metals they vanish.", "DFT can miss strong correlation in the 5f bands of neptunium, so the real states at the Fermi level may be quite different.", "r²SCAN can give a metal moments that are too large, or that the real one lacks, and can choose the wrong order."], "caution": "The crystal's structure or ground state is in some doubt; see the notes after the results.", "structure": {"cell": {"a": 4.237, "b": 23.865, "c": 4.234}, "sites": [["Np", "4i", 0, 0.1794, 0], ["Au", "2a", 0, 0, 0], ["Au", "4j", 0, 0.3764, 0.5], ["Al", "4i", 0, 0.4373, 0], ["Al", "4j", 0, 0.0628, 0.5], ["Si", "4j", 0, 0.2741, 0.5]], "relaxed_in": "r²SCAN", "starting_structure": "a guess, made by putting other elements into another crystal's structure, and relaxing or resizing it with learned potentials"}, "values": {"sites": {"Np": {"isomer_shift_mm_per_s": 20, "quadrupole_coupling_mm_per_s": null}}}, "ground_state": {"method": "r²SCAN", "program": "dft", "energy_above_hull_meV_per_atom": 0, "magnetic_order": "ferromagnetic", "kind_of_order_is_decided_in_this_method": false}, "notes_on_the_results": {"notes": ["At Np the calculation gives a quadrupole coupling eQVzz of +23.17 mm/s, from Vzz = +11.8 along b and η = 0.22, with Vzz in 10²¹ V/m².", "No quadrupole coupling is given as a value, since the f shell may be partly filled, and this calculation can't be relied on for which of its orbitals are filled.", "No hyperfine field is given, since at Np it usually comes mostly from the 5f electrons' orbital moment, which needs spin–orbit coupling.", "The remaining notes are on the crystal's structure and ground state.", "The magnetic order is undecided, since an order that lay near or below parallel spins in rougher runs has no final run on this structure.", "Relaxing the crystal in its magnetic order failed or led to another order, so its structure is not its own minimum.", "A distortion to a lower symmetry strains the crystal by up to 0.3% and shifts atoms by up to 0.02 Å, which is averaged out in the structure that is given.", "Spin–orbit coupling takes the ground state's density of states at the Fermi level from 0.36 to 0.43 per eV per atom."]}, "run_times": {"this_property": ["r²SCAN single point with electric field gradients (22 atoms, 448 k-points, spin-polarised, 800 eV cutoff): 14 min on 32 vCPUs (Intel Xeon).", "r²SCAN single point with electric field gradients (22 atoms, 210 k-points, spin-polarised, 800 eV cutoff): 19 min on 16 vCPUs (Intel Xeon).", "Together these used 12 vCPU-hours."]}}